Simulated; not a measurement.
{"formula": "KNdS2", "space_group": "R-3m", "property": "point defect", "of": {"defect": "interstitial S"}, "method": {"name": "r²SCAN+rVV10 supercell at one k-point, searched from several starting structures in PBEsol, corrected for its size, and set against HSE06's band edges", "program": "VASP 6.6.1, with our DFT code for the band edges and the permittivity, and pydefect 0.10.1 for the correction"}, "notes": ["Charges from +4 to −2 were calculated, in a supercell of 48 atoms whose images lie 11.3 Å apart. There, at one mean-value k-point, away from Γ, VASP relaxed 23 defect structures with PBEsol, and then, with r²SCAN+rVV10, the best at each charge that the defect held. A relaxation stops, often at its first step in the second functional, once it is predicted to gain under 4 meV more in the first or 8 meV in the second, and that gain is counted. One that runs out of steps may have up to 50 meV left. The size correction (after Kumagai and Oba) uses a static permittivity of 7.2 to 14.5 by axis.", "The remaining notes are on the crystal's structure and ground state.", "Nd is calculated as trivalent, with its 4f electrons held in the core, so their moment and levels are left out. Its PAW file is pslibrary's, regenerated with an added f projector that was set by agreement with VASP.", "The gap in r²SCAN+rVV10 is usually too narrow, but the 4f levels that are left out, above all Pr's and Tb's, can really lie inside a wide gap, and make the real one narrower still."], "caution": "Some of these results are doubtful; see the notes after them.", "values": {"host_band_gap_eV": 3.13, "stable_charges": [2, 0, -2], "further_charges_may_be_stable": true, "transition_levels": [{"charges": "+2/0", "above_valence_band_eV": 0.55, "below_conduction_band_eV": 2.57}, {"charges": "0/-2", "above_valence_band_eV": 2.84, "below_conduction_band_eV": 0.29}], "formation_energy_with_fermi_level_at_valence_band_top_eV": {"+3": 0.55, "+2": 0.23, "+1": 0.88, "0": 1.33, "-2": 7.01}, "formation_energy_with_fermi_level_in_mid_gap_eV": 1.33, "growth_for_these_energies": {"favours_the_defect": "most", "chemical_potentials_from_elements_at_0_K_eV": {"S": -0.06}, "in_equilibrium_with": ["solid KNdS₄ (structure by analogy)"]}, "opposite_growth": {"chemical_potentials_from_elements_at_0_K_eV": {"S": -3.91}, "in_equilibrium_with": ["elemental K", "solid NdS from the Materials Project"], "adds_to_formation_energy_eV": 3.85}}, "structure": {"cell": {"a": 4.17, "c": 21.857}, "sites": [["K", "3a", 0, 0, 0], ["Nd", "3b", 0, 0, 0.5], ["S", "6c", 0, 0, 0.237]], "relaxed_in": "r²SCAN+rVV10", "starting_structure": "a measured one from the Crystallography Open Database"}, "ground_state": {"method": "r²SCAN+rVV10", "program": "our DFT code", "energy_above_hull_meV_per_atom": 0, "magnetic_order_without_4f_moments": "none"}, "notes_on_the_results": {"notes": ["Aligned by the mean electrostatic potential, HSE06's valence-band top lies 0.37 eV below r²SCAN+rVV10's, and its conduction-band bottom 0.21 eV above r²SCAN+rVV10's, whose gap is 2.55 eV with the supercell's settings. The 4f electrons of Nd are held in the core, so any band edge, level or trapping that they would bring is left out. Unless it is said below, a deep level stays put while those edges move, so its depth changes by that edge's shift.", "The level (+2/0) takes more than one electron at once, but there the charge +1 lies 0.10 eV higher, so near that a negative U isn't shown. The level (0/−2) takes more than one electron at once (negative U), and there the charge −1 lies 0.47 eV higher with its hole self-trapped (and its self-interaction taken out).", "At a charge of −2, it has 3 Nd at 2.67 Å, 1 K at 2.71 Å and 4 S at 2.87 to 3.22 Å. At a charge of 0, it has 1 S at 2.07 Å, and one S atom has moved 1.1 Å away from it. At a charge of +2, it has 2 S at 2.09 Å.", "From its element at 0 K, whatever else that would form, it costs 0.06 eV less.", "The following capture's numbers are only for information, and aren't settled, since one of its two states is never stable. At a charge of −1 the defect can capture an electron from the conduction-band bottom, which frees 0.75 eV. The atoms then move, by 3.9 amu^½ Å in mass-weighted distance, and give 0.72 eV to phonons, so the emission peaks at 0.04 eV. Of that relaxation, 0.17 eV is the correction for the cell's size, mostly for the ions' polarisation beyond it. The motion and its forces are only those within the cell. By the forces that set off that motion, the phonons' mean energy is 32 meV, and so the Huang–Rhys factor is 23. That makes the band 0.36 eV wide at half its height in the cold, and 0.48 eV at 300 K. The two states' parabolas cross 0.00 eV up, which is the classical barrier to capture without light. Any error in HSE06's gap passes into these energies. This capture is at the level (−1/−2), 2.37 eV above the valence-band top and 0.75 eV below the conduction-band bottom. That isn't among the levels above, since the state at a charge of −1 misses being stable by 0.47 eV where it comes nearest. In that state the hole traps itself. It is shared by two S, which close from 2.88 to 2.50 Å and hold 29% and 25% of its orbital.", "That near the conduction-band bottom, and at so high a charge, (0/−2) may not lie in the gap at all, given the error of the correction for the cell's size.", "With the Fermi level at the valence-band top, the formation energy is 1.33 eV at a charge of +4 and 4.64 eV at −1. By these runs those charges are never stable, and in a larger cell the defect may not keep +4.", "The size correction reaches 1.9 eV, so the energy at a charge of +3 is less sure. Only its likeliest places were calculated, so a lower one may have been missed. Only the nearest neighbours are listed, so longer bonds may be left out. HSE06 often makes so wide a gap too narrow, by a few tenths of an eV or, in the widest, by over 2 eV, so levels may lie further from one edge or both than is given, and one just inside the true gap may be missed. The edges' error also passes into the formation energies of charged states, and of those with a shallow or localised carrier.", "The remaining notes are on the crystal's structure and ground state.", "Learned potentials relaxed some other structures of this formula and put them higher, and DFT didn't calculate them, so one may still be lower."], "on_the_method": {"known_error": "This sort of defect wasn't checked systematically, but donors' levels deeper than 0.1 eV were 0.4 eV from measured ones on average, and anion vacancies' 0.6 eV; formation energies were 0.5 eV off for Schottky and Frenkel pairs, nearly all in halides, and a like calculation of neutral oxygen vacancies was 0.8 eV off."}}, "run_times": {"this_property": ["Our DFT code, r²SCAN single point, 2 runs (4 atoms): 9 s (108 k-points) and 13 s (392 k-points) on 4 vCPUs (Intel Xeon).", "Our DFT code, r²SCAN single point with band energies, 3 runs (4 atoms): from 6 s (108 k-points, bands at 8 k-points) to 12 s (196 k-points, bands at 4 k-points) on 4 vCPUs (Intel Xeon), summing to 28 s.", "Our DFT code, HSE06 single point (4 atoms, 108 k-points): 22 s on 16 vCPUs (Intel Xeon).", "Our DFT code, r²SCAN DFPT Γ-point phonons, permittivity and Born charges with their ground state (4 atoms, 108 k-points, 144-point k-mesh for the field's response in a reduced basis, 400-point k-mesh for the sum of the electric susceptibility): 4.4 min on 4 vCPUs (Intel Xeon).", "pydefect, finite-size charge corrections, 31 runs: 2 to 4 s each on 4 vCPUs (Intel Xeon), summing to 75 s.", "Its runs, timed or not, include those on the perfect crystal, and any on an element, but not those behind its hull of competing phases."]}}